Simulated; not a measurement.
{"formula": "Zn2GaPN4", "space_group": "I-4", "property": "point defect", "of": {"defect": "N vacancy"}, "method": {"name": "r²SCAN supercell at one k-point, searched from several starting structures in PBEsol, corrected for its size, and set against HSE06's band edges", "program": "VASP 6.6.1, with our DFT code for the band edges and the permittivity, and pydefect 0.10.1 for the correction", "known_error": "Seven anion vacancies' levels were 0.6 eV from measured ones on average; formation energies were 0.5 eV off for Schottky and Frenkel pairs, nearly all in halides, and a like calculation of neutral oxygen vacancies was 0.8 eV off."}, "notes": ["Charges from +3 to −3 were calculated, in a supercell of 80 atoms whose images lie 9.6 Å apart. There, at one mean-value k-point, away from Γ, VASP relaxed 18 defect structures with PBEsol, and then, with r²SCAN, the best at each charge that the defect held. A relaxation stops, often at its first step in the second functional, once it is predicted to gain under 4 meV more in the first or 8 meV in the second, and that gain is counted. One that runs out of steps may have up to 50 meV left. The size correction (after Kumagai and Oba) uses a static permittivity of 9.9 to 10.0 by axis.", "The remaining notes are on the crystal's structure and ground state.", "The gap in r²SCAN is typically 20 to 30% too narrow, by our tests."], "caution": "Some of these results are doubtful; see the notes after them.", "values": {"host_band_gap_eV": 3.88, "stable_charges": [3, 1, 0, -1], "further_charges_may_be_stable": true, "transition_levels": [{"charges": "+3/+1", "above_valence_band_eV": 0.55, "below_conduction_band_eV": 3.33}, {"charges": "+1/0", "above_valence_band_eV": 2.46, "below_conduction_band_eV": 1.42}, {"charges": "0/-1", "above_valence_band_eV": 3.09, "below_conduction_band_eV": 0.79}], "formation_energy_with_fermi_level_at_valence_band_top_eV": {"+3": -0.74, "+2": -0.17, "+1": 0.36, "0": 2.82, "-1": 5.91, "-2": 10.33}, "formation_energy_with_fermi_level_in_mid_gap_eV": 2.3, "growth_for_these_energies": {"chemical_potentials_from_elements_at_0_K_eV": {"N": -0.92}, "in_equilibrium_with": ["elemental Zn", "solid GaN from the Materials Project", "solid Zn₃P₂ from the Materials Project"]}, "unpaired_electrons": {"+3": 0, "+1": 0, "0": 1, "-1": 0}, "capture_of_a_carrier": {"charge_before": 0, "captures": "hole", "zero_phonon_line_eV": 2.46, "relaxation_energy_eV": 0.59, "mean_phonon_energy_meV": 62, "huang_rhys_factor": null, "classical_barrier_to_nonradiative_capture_eV": 1.5, "emission_peak_if_radiative_eV": 1.88, "emission_width_at_300_K_eV": 0.49}}, "structure": {"cell": {"a": 4.471, "c": 8.479}, "sites": [["Zn", "2a", 0, 0, 0], ["Zn", "2c", 0, 0.5, 0.25], ["Ga", "2b", 0, 0, 0.5], ["P", "2d", 0, 0.5, 0.75], ["N", "8g", 0.2047, 0.7216, 0.6363]], "relaxed_in": "r²SCAN", "starting_structure": "a calculated one from the Alexandria database"}, "ground_state": {"method": "r²SCAN", "program": "our DFT code", "energy_above_hull_meV_per_atom": 12, "magnetic_order": "none"}, "notes_on_the_results": {"notes": ["Aligned by the mean electrostatic potential, HSE06's valence-band top lies 0.68 eV below r²SCAN's, and its conduction-band bottom 0.31 eV above r²SCAN's, whose gap is 2.89 eV with the supercell's settings. Unless it is said below, a deep level stays put while those edges move, so its depth changes by that edge's shift.", "The level (+3/+1) takes more than one electron at once, but there the charge +2 lies 0.02 eV higher, so near that a negative U isn't shown.", "At a charge of +3, its nearest P (at first 1.66 Å away) moves about 0.45 Å outwards, its nearest Ga (at first 1.93 Å away) moves about 0.4 Å outwards, and its nearest Zn (at first 2.02 Å away) moves about 0.3 Å outwards. At a charge of +1, its nearest P (at first 1.66 Å away) moves about 0.05 Å outwards, its nearest Ga (at first 1.93 Å away) moves about 0.05 Å inwards, and its nearest Zn (at first 2.02 Å away) moves about 0.05 Å outwards. At a charge of 0, with one unpaired electron and 32% of the atoms' spin on one P, its nearest P (at first 1.66 Å away) moves about 0.1 Å outwards, its nearest Ga (at first 1.93 Å away) moves about 0.15 Å inwards, and its nearest Zn (at first 2.02 Å away) moves about 0.15 Å inwards. At a charge of −1, its nearest P (at first 1.66 Å away) moves about 0.05 Å outwards, its nearest Ga (at first 1.93 Å away) moves about 0.15 Å inwards, and its nearest Zn (at first 2.02 Å away) moves about 0.3 Å inwards.", "By these energies the crystal can't form from N₂ at 1000 K and 1 bar (−1.03 eV for N), so the growth that needs the least of that gas is taken, whether or not it is the best.", "At a charge of 0 the defect can capture a hole from the valence-band top, which frees 2.46 eV. The atoms then move, by 3.5 amu^½ Å in mass-weighted distance, and give 0.59 eV to phonons, so the emission peaks at 1.88 eV. Of that relaxation, 0.19 eV is the correction for the cell's size, mostly for the ions' polarisation beyond it. The motion and its forces are only those within the cell. By the forces that set off that motion, the phonons' mean energy is 62 meV, and so the Huang–Rhys factor is 9.5. That makes the band 0.45 eV wide at half its height in the cold, and 0.49 eV at 300 K. The two states' parabolas cross 1.5 eV up, which is the classical barrier to capture without light. Any error in HSE06's gap passes into these energies. Stiff modes rule the phonons' mean energy, and far softer ones the atoms' motion, so that Huang–Rhys factor can't be trusted. In our tests in GaN, this method's emission peaks were 0.15 to 0.9 eV too low.", "With the Fermi level at the valence-band top, the formation energy is 15.10 eV at a charge of −3. By these runs that charge is never stable, and in a larger cell the defect may not keep it.", "With the Fermi level less than 0.25 eV above the valence-band top its energy is below zero, so it would form until it had pushed the Fermi level back.", "The level (+3/+1) lies inside r²SCAN's own valence band, and would leave the gap if it moved with that edge to HSE06's. HSE06 often makes so wide a gap too narrow, by a few tenths of an eV or, in the widest, by over 2 eV, so levels may lie further from one edge or both than is given, and one just inside the true gap may be missed. The edges' error also passes into the formation energies of charged states, and of those with a shallow or localised carrier.", "The remaining notes are on the crystal's structure and ground state.", "The crystal lies 12 meV per atom above another structure of this formula, one from our own calculations in space group Pc."]}, "run_times": {"this_property": ["Our DFT code, r²SCAN single point (8 atoms, 5×5×5 k-mesh): 6 s on 4 vCPUs (AMD EPYC).", "Our DFT code, HSE06 single point with band energies (8 atoms, 5×5×5 k-mesh, bands at 3 k-points): 32 s on 16 vCPUs (AMD EPYC).", "Our DFT code, r²SCAN single point with band energies (8 atoms, 245 k-points, bands at 4 k-points): 9 s on 4 vCPUs (AMD EPYC).", "Our DFT code, r²SCAN DFPT Γ-point phonons, permittivity and Born charges with their ground state (8 atoms, 5×5×5 k-mesh, further k-points of its own for the field's response): 9 s on 16 vCPUs (AMD EPYC).", "pydefect, finite-size charge corrections, 23 runs: 2 to 3 s each on 4 vCPUs (AMD EPYC), summing to 58 s.", "Its runs, timed or not, include those on the perfect crystal, and any on an element, but not those behind its hull of competing phases."]}}